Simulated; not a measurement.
{"formula": "Pd6Cu2Ge", "space_group": "C2/m", "property": "optical response and colour of a metal", "method": {"name": "r²SCAN", "program": "dft", "known_error": "In our tests on 21 metals, its reflectance near 633 nm missed the measured one by 4 percentage points in the median, but by 19 to 28 in copper, TiN and AuAl₂, and in an earlier test by 38 in VN."}, "notes": ["The spectrum is that of independent particles, without local fields or spin–orbit coupling. The free electrons' damping isn't calculated, but taken as 0.1 eV. The transitions between bands are smeared by 0.1 eV, and their lifetimes, which would smooth peaks and dips, are left out.", "A reflectance is a flat surface's at normal incidence, and the colour is that of its mirror reflection in daylight. They and ε are means over polarisations. The film is free-standing and has that mean ε, and the sunlight is AM1.5G. The sphere is far smaller than the wavelength, and a value for a range is a mean over photon energy.", "r²SCAN puts the filled d bands of Cu too high, so any transitions from them begin too low, in a true metal by some tenths of an eV.", "The lowest plasmon is taken as the first energy at which ε₁ rises through zero with an ε₂ under 2, or under 5 if that zero is sharp."], "values": {"unscreened_plasma_energy_of_free_electrons_eV": 4.23, "least_unscreened_plasma_energy_over_polarisations_eV": 3.67, "polarisation_of_plasmon_and_onset": "in the direction in which the crystal conducts best", "lowest_plasmon_eV": null, "interband_onset_eV": null, "reflectance_percent": {"450 nm": 57, "550 nm": 64, "633 nm": 68, "650 nm": 68}, "permittivity_at_633_nm": {"ε1": -13, "ε2": 20}, "interband_ε2": {"0.5 eV": 90, "0.75 eV": 73, "1 eV": 51, "1.25 eV": 42, "1.5 eV": 32, "2 eV": 19, "3 eV": 9.5, "5 eV": 6.0}, "plasmonic_quality_−ε1/ε2_at_633_nm": 0.63, "colour_CIELAB": {"L*": 84, "a*": 0, "b*": 6, "C*": 6}, "sunlight_absorbed_by_an_opaque_piece_percent": 32, "daylight_through_a_10_nm_film_percent": 25, "width_of_hyperbolic_range_eV": 0.0, "absorption_of_a_small_sphere_in_water_um2_per_um3": {"400 to 700 nm": 19, "700 to 1350 nm": 3.6}, "mean_interband_ε2_from_800_to_2500_nm": 56}, "structure": {"cell": {"a": 8.252, "b": 3.986, "c": 7.913, "beta": 101.67}, "sites": [["Pd", "4i", 0.0098, 0, 0.3166], ["Pd", "4i", 0.3376, 0, 0.4446], ["Pd", "4i", 0.3481, 0, 0.0959], ["Cu", "4i", 0.3133, 0, 0.7623], ["Ge", "2a", 0, 0, 0]], "relaxed_in": "r²SCAN", "starting_structure": "a calculated one from the Alexandria database"}, "ground_state": {"method": "r²SCAN", "program": "dft", "energy_above_hull_meV_per_atom": 38, "magnetic_order": "none"}, "notes_on_the_results": {"notes": ["The free electrons' plasma energy is 4.23 eV (4.9 at 16° from c, 4.0 at 27° from a and 3.7 along b). The plasmon is given for light polarised in the direction in which the crystal conducts best. That polarisation's ε₁ first rises through zero at 8.40 eV, but with an ε₂ of 3.1 that is too damped to count as a plasmon. With such a loss a zero counts only if its width is under a fifth of its energy, and this one's width is more than that energy. That polarisation has no plasmon up to 24 eV.", "For light polarised in the direction in which the crystal conducts best, the ε₂ of the transitions between bands is already over 1 at 0.3 eV, the lowest energy that is looked at, so no onset is given.", "At 633 nm, depending on the polarisation, the reflectance runs from 67 to 69%, a contrast of 3 points by the unrounded values.", "The absorption of a small sphere of it in water has no strong, clear peak between 0.5 and 5 eV, but rises to 71 μm² per μm³ by 5 eV. The sphere's plasmon needs ε₁ near −3.5 and a small ε₂.", "From 7.46 eV to 8 eV, the highest that is looked at, ε₁ is negative for one polarisation and positive for another, and that is the widest of several such stretches. But to count as hyperbolic it has to be larger in size than ε₂ in both, and no such range is 0.05 eV wide. Within that stretch it comes nearest at 7.84 eV, where ε is −0.16 + 3.5i at 18° from c and 0.19 + 3.2i at 30° from a."]}, "run_times": {"this_property": ["r²SCAN single point with independent-particle optics (9 atoms, 540 k-points, 270-point k-mesh for the optics, 152 bands, k·p interpolation between the k-points): 67 s on 16 vCPUs (AMD EPYC)."]}}